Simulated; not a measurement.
{"material": "amorphous Sc₀.₈Zr₀.₂O₁.₆ on GaN", "family": "amorphous insulators on GaN and silicon carbide", "design": {"channel": "GaN", "host": "Sc", "guest": "Zr", "share": 0.2, "nitrogen": 0}, "what": "one cell of amorphous Sc₀.₈Zr₀.₂O₁.₆", "formula": "Sc32Zr8O64", "method": "Quenched from the melt with the learned potential PET-MAD, which also gave the vibrations, and relaxed with its cell in r²SCAN (our DFT code). The gap with vibrations is from one snapshot, so its difference from the gap at rest is noisy. A gap is at Γ. It passes over one filled level for every 20 anions, and up to as many empty ones that are spread over fewer than ten atoms. Our DFT code is version 0.2.0, and VASP is version 6.6.1, in our patched build r10. PET-MAD gives forces in two ways, as the gradient of its energy and by a quicker direct prediction, which needn't agree with it. This cell was quenched with the gradient, and the glasses in the method's own check against measurements with the direct forces. The optical permittivity is from r²SCAN in VASP.", "check_against_measurements": {"summary": "Barriers for holes were compared with 18 photoemission values from three groups, mostly of simple oxides on GaN. A change of insulator within one group's values was 0.63 eV off, against 1.03 eV for predicting no change, but among the metal oxides alone it was hardly better than predicting no change. Barriers for electrons failed the same check (1.6 eV off, no better than no change), and oxynitrides, the interface's own dipole and the other properties are unchecked.", "properties": {"barrier for holes": {"bar": "missed, with an error in a change of 0.63 eV, where 0.5 was allowed and predicting no change gives 1.03", "least_change_taken_as_resolved": "0.65 eV"}}, "failed": {"barrier for electrons": "an error in a change of 1.63 eV, against a bar of 0.50 and 1.60 for predicting no change"}}, "known_limit": "Against 12 measured cases on GaN and SiC, ten of this method's conduction edges were within about 0.8 eV, as often high as low. MgO's was about 3 eV too low, and that of an oxide of Al and Ti 1.5 eV too high. So a change in the barrier for electrons between insulators was no better than predicting none.", "caveats": ["By our own rule, a cell is partly crystallised if its cations' strongest Bragg peak is over half a perfect crystal's. Glassy ones have 0.15 to 0.4 of it, and some lie between.", "The hybrid's gaps of these glasses can miss those of real films by about 2 eV either way. Silica's is 9.9 eV against a measured 8.9 (Afanas'ev and Stesmans, 2000), and MgO's barriers on GaN are 2.3 eV for holes and 0.1 for electrons, against a measured 1.2 and 2.8 (Supardan and colleagues, 2019)."], "quench_ps": 13.8, "partly_crystallised": false, "density_g_cm3": 4.107, "optical_permittivity_zz": 4.282, "gap_ev": {"r2scan": 4.245, "hse06": 5.401, "dielectric_dependent_pbe0": 6.004, "dielectric_dependent_pbe0_with_vibrations": 5.7}, "cations": {"Sc": {"anions_around": 6.062, "median_bond_angstrom": 2.117}, "Zr": {"anions_around": 6.25, "median_bond_angstrom": 2.103}}, "largest_force_left_ev_angstrom": 0.021, "structure_from_learned_potential": {"lattice_angstrom": [[10.892, 0.0, 0.0], [0.0, 10.892, 0.0], [0.0, 0.0, 10.892]], "sites_fractional": [["O", 0.5783, 0.9612, 0.3372], ["Sc", 0.0685, 0.222, 0.0497], ["Sc", 0.5771, 0.1964, 0.6218], ["Sc", 0.8708, 0.4444, 0.0597], ["O", 0.3784, 0.3867, 0.9057], ["O", 0.9447, 0.3432, 0.6514], ["O", 0.2849, 0.4184, 0.5337], ["Sc", 0.5292, 0.1286, 0.2933], ["Sc", 0.3361, 0.7866, 0.6748], ["Zr", 0.8052, 0.1727, 0.9192], ["O", 0.7358, 0.3236, 0.5424], ["O", 0.9665, 0.578, 0.1672], ["Sc", 0.5611, 0.6277, 0.7223], ["Sc", 0.5651, 0.3919, 0.9395], ["O", 0.6927, 0.8253, 0.524], ["O", 0.7162, 0.7683, 0.7689], ["O", 0.717, 0.5694, 0.6115], ["O", 0.5007, 0.4201, 0.3663], ["Sc", 0.0828, 0.4567, 0.2555], ["O", 0.0307, 0.4106, 0.4365], ["Sc", 0.0059, 0.9904, 0.7417], ["Sc", 0.8332, 0.1913, 0.2244], ["O", 0.2686, 0.4459, 0.2916], ["O", 0.6682, 0.7619, 0.2821], ["O", 0.5229, 0.3736, 0.6545], ["Zr", 0.5291, 0.7896, 0.4108], ["O", 0.0354, 0.1159, 0.5925], ["Zr", 0.8176, 0.6579, 0.2626], ["O", 0.8328, 0.7874, 0.0936], ["Sc", 0.3973, 0.8047, 0.9638], ["O", 0.3643, 0.2047, 0.2338], ["O", 0.906, 0.6618, 0.4372], ["Sc", 0.6501, 0.9111, 0.1386], ["O", 0.9114, 0.1133, 0.0621], ["O", 0.0874, 0.8105, 0.1234], ["O", 0.747, 0.5003, 0.3658], ["O", 0.7294, 0.3187, 0.0681], ["Sc", 0.3213, 0.348, 0.1001], ["O", 0.4582, 0.1651, 0.4747], ["O", 0.9845, 0.8357, 0.6135], ["O", 0.3878, 0.7064, 0.3229], ["Zr", 0.8802, 0.4723, 0.5236], ["Sc", 0.2489, 0.7329, 0.1871], ["O", 0.7847, 0.0071, 0.2233], ["Zr", 0.303, 0.5805, 0.4374], ["O", 0.1615, 0.4043, 0.75], ["Sc", 0.8568, 0.1818, 0.5841], ["O", 0.5733, 0.7952, 0.0181], ["O", 0.9571, 0.3245, 0.1929], ["Sc", 0.7139, 0.6901, 0.9524], ["O", 0.4407, 0.8954, 0.5458], ["O", 0.3404, 0.875, 0.1358], ["Sc", 0.3083, 0.0502, 0.5447], ["O", 0.4888, 0.798, 0.7719], ["O", 0.3698, 0.9938, 0.9332], ["O", 0.3781, 0.5762, 0.7414], ["O", 0.6066, 0.5558, 0.8817], ["O", 0.6685, 0.2417, 0.2889], ["O", 0.8642, 0.5744, 0.9275], ["Sc", 0.8208, 0.7243, 0.6258], ["O", 0.957, 0.5881, 0.667], ["O", 0.1846, 0.9343, 0.4416], ["O", 0.9929, 0.8301, 0.8557], ["O", 0.5162, 0.0619, 0.116], ["O", 0.1511, 0.6506, 0.338], ["Sc", 0.2685, 0.5613, 0.895], ["Sc", 0.9917, 0.4547, 0.8026], ["Sc", 0.9625, 0.9445, 0.1572], ["Sc", 0.9896, 0.7083, 0.0049], ["O", 0.0847, 0.0955, 0.873], ["O", 0.7048, 0.0174, 0.966], ["Sc", 0.605, 0.4593, 0.5118], ["Zr", 0.6314, 0.4142, 0.2276], ["O", 0.6305, 0.2337, 0.8615], ["Sc", 0.349, 0.3921, 0.7127], ["O", 0.8532, 0.097, 0.7591], ["Sc", 0.5441, 0.0758, 0.9245], ["O", 0.1025, 0.0772, 0.2009], ["O", 0.9395, 0.3201, 0.928], ["O", 0.1497, 0.3972, 0.082], ["Sc", 0.3163, 0.0521, 0.122], ["Zr", 0.2575, 0.0997, 0.8284], ["O", 0.2566, 0.1893, 0.0096], ["Sc", 0.0836, 0.7186, 0.7453], ["O", 0.7028, 0.0649, 0.5636], ["O", 0.2065, 0.1891, 0.4457], ["O", 0.4957, 0.411, 0.1087], ["O", 0.234, 0.9613, 0.6992], ["O", 0.5135, 0.0629, 0.7349], ["O", 0.3217, 0.6453, 0.0451], ["Sc", 0.3438, 0.3038, 0.3935], ["O", 0.2915, 0.204, 0.6794], ["O", 0.4848, 0.6341, 0.5282], ["O", 0.2513, 0.7529, 0.834], ["Sc", 0.7677, 0.9697, 0.406], ["Sc", 0.6049, 0.9132, 0.6725], ["Sc", 0.1228, 0.3001, 0.5879], ["O", 0.2045, 0.6948, 0.5688], ["O", 0.089, 0.5943, 0.8881], ["O", 0.953, 0.8961, 0.3473], ["Zr", 0.0685, 0.784, 0.4498], ["O", 0.8862, 0.132, 0.3993], ["O", 0.7229, 0.5536, 0.133], ["Sc", 0.0704, 0.0743, 0.3916]]}, "structure_after_r2scan": {"lattice_angstrom": [[11.058, -0.01, 0.135], [-0.01, 10.784, 0.001], [0.135, 0.001, 10.824]], "sites_fractional": [["O", 0.5837, 0.9608, 0.3392], ["Sc", 0.0726, 0.2228, 0.0464], ["Sc", 0.5745, 0.1981, 0.6136], ["Sc", 0.8748, 0.4405, 0.0644], ["O", 0.367, 0.3917, 0.9012], ["O", 0.9396, 0.3443, 0.6521], ["O", 0.2843, 0.4204, 0.5304], ["Sc", 0.5256, 0.1256, 0.2929], ["Sc", 0.336, 0.7841, 0.6768], ["Zr", 0.8084, 0.1702, 0.9276], ["O", 0.7322, 0.3227, 0.548], ["O", 0.9639, 0.5746, 0.169], ["Sc", 0.5598, 0.631, 0.72], ["Sc", 0.5472, 0.3948, 0.914], ["O", 0.6915, 0.8263, 0.5239], ["O", 0.7141, 0.7725, 0.7692], ["O", 0.7154, 0.5723, 0.6084], ["O", 0.5013, 0.4213, 0.3638], ["Sc", 0.0846, 0.4566, 0.254], ["O", 0.0304, 0.4122, 0.4377], ["Sc", 0.01, 0.9949, 0.7432], ["Sc", 0.8334, 0.1922, 0.2269], ["O", 0.2713, 0.4475, 0.2861], ["O", 0.6646, 0.7557, 0.282], ["O", 0.523, 0.3771, 0.6651], ["Zr", 0.5283, 0.7893, 0.4118], ["O", 0.0347, 0.1192, 0.5909], ["Zr", 0.8133, 0.6531, 0.2629], ["O", 0.8322, 0.7842, 0.0948], ["Sc", 0.4015, 0.8038, 0.9636], ["O", 0.3632, 0.2049, 0.2312], ["O", 0.9027, 0.6637, 0.4355], ["Sc", 0.6527, 0.9102, 0.1403], ["O", 0.9192, 0.1087, 0.0636], ["O", 0.0861, 0.8045, 0.1233], ["O", 0.7478, 0.4926, 0.3649], ["O", 0.7498, 0.3042, 0.0907], ["Sc", 0.3227, 0.352, 0.0988], ["O", 0.4539, 0.1657, 0.4733], ["O", 0.9842, 0.8378, 0.614], ["O", 0.3853, 0.7133, 0.3241], ["Zr", 0.8769, 0.473, 0.5242], ["Sc", 0.2474, 0.7315, 0.1852], ["O", 0.7891, 0.0044, 0.2243], ["Zr", 0.3013, 0.5841, 0.4341], ["O", 0.1565, 0.4063, 0.744], ["Sc", 0.8552, 0.1816, 0.5879], ["O", 0.5745, 0.7952, 0.0192], ["O", 0.9689, 0.3182, 0.1945], ["Sc", 0.7151, 0.6901, 0.9506], ["O", 0.4398, 0.8992, 0.5476], ["O", 0.3356, 0.8747, 0.1331], ["Sc", 0.3035, 0.0493, 0.5419], ["O", 0.4872, 0.8007, 0.7722], ["O", 0.3738, 0.9942, 0.9334], ["O", 0.3765, 0.5804, 0.7404], ["O", 0.606, 0.5605, 0.879], ["O", 0.6649, 0.2353, 0.2988], ["O", 0.8635, 0.5704, 0.9276], ["Sc", 0.82, 0.7281, 0.6253], ["O", 0.9528, 0.591, 0.6661], ["O", 0.1832, 0.9353, 0.4388], ["O", 0.9932, 0.8324, 0.8574], ["O", 0.5156, 0.0541, 0.1197], ["O", 0.15, 0.6489, 0.3378], ["Sc", 0.2615, 0.5635, 0.8954], ["Sc", 0.9868, 0.4562, 0.8018], ["Sc", 0.9665, 0.9436, 0.158], ["Sc", 0.9869, 0.7073, 0.0048], ["O", 0.0909, 0.0995, 0.8726], ["O", 0.7075, 0.0151, 0.9728], ["Sc", 0.6055, 0.4606, 0.5093], ["Zr", 0.6307, 0.4058, 0.2215], ["O", 0.637, 0.2357, 0.8812], ["Sc", 0.3424, 0.3948, 0.7067], ["O", 0.8569, 0.0963, 0.7634], ["Sc", 0.5485, 0.0757, 0.9326], ["O", 0.112, 0.0729, 0.1964], ["O", 0.9418, 0.319, 0.9292], ["O", 0.153, 0.4033, 0.077], ["Sc", 0.3093, 0.0535, 0.1241], ["Zr", 0.2629, 0.0979, 0.8285], ["O", 0.2597, 0.1919, 0.0083], ["Sc", 0.0826, 0.721, 0.7432], ["O", 0.7023, 0.0658, 0.5666], ["O", 0.2057, 0.191, 0.4435], ["O", 0.5052, 0.3893, 0.0946], ["O", 0.2315, 0.9605, 0.6985], ["O", 0.5201, 0.0709, 0.7402], ["O", 0.3251, 0.6409, 0.0447], ["Sc", 0.3434, 0.3047, 0.3901], ["O", 0.2939, 0.2037, 0.6778], ["O", 0.4855, 0.6335, 0.5273], ["O", 0.2492, 0.7545, 0.8368], ["Sc", 0.768, 0.9716, 0.4072], ["Sc", 0.6036, 0.9174, 0.6726], ["Sc", 0.1178, 0.3033, 0.5854], ["O", 0.2042, 0.6977, 0.5681], ["O", 0.0852, 0.5952, 0.8849], ["O", 0.9573, 0.9014, 0.3494], ["Zr", 0.0665, 0.7847, 0.4487], ["O", 0.8869, 0.1333, 0.4024], ["O", 0.7229, 0.5477, 0.1321], ["Sc", 0.0702, 0.0764, 0.3903]]}, "run_times": ["r²SCAN and HSE06 on the channel's crystal in our DFT code (4 atoms): 11 s on 16 vCPUs (Intel Xeon).", "melt and quench of the insulator on the channel with PET-MAD, 10 runs (281 atoms): 727 to 2,314 s each on 16 vCPUs (AMD EPYC, Intel Xeon).", "r²SCAN relaxation of the stack in our DFT code, 10 runs (371 atoms): 341 to 900 s each on 16 vCPUs (AMD EPYC, Intel Xeon).", "melt, quench and vibrations of the glass with PET-MAD, on its energy's gradient, 6 runs (104 atoms): 3,271 to 3,430 s each on 4 vCPUs (AMD EPYC).", "r²SCAN relaxation of the glass in our DFT code, 6 runs (104 atoms): 71 to 165 s each on 16 vCPUs (AMD EPYC, Intel Xeon).", "levels of the glass in our DFT code, once with HSE06 and twice with dielectric-dependent PBE0, 6 runs (104 atoms): 218 to 514 s each on 16 vCPUs (AMD EPYC, Intel Xeon)."]}